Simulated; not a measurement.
{"formula": "Ca2SnSe3", "space_group": "P-3m1", "property": "spin–orbit splittings at the band edges", "method": {"name": "r²SCAN with spin–orbit coupling", "program": "dft", "known_error": "In our tests on 11 semiconductors with no atom heavier than tellurium, r²SCAN's split-off energies were typically 5% under the measured ones (in Carrier and Wei, arXiv:cond-mat/0403409), while its gaps are usually too narrow, and its spin splittings have had only one test against measurement (Sakano et al., arXiv:1205.3005)."}, "notes": ["The bands, and so the gap, were made self-consistent with spin–orbit coupling, with no atom moved.", "The crystal has an inversion, which with time reversal keeps every level twofold, so no band's spins are split.", "The remaining notes are on the crystal's structure and ground state.", "The gap in r²SCAN+rVV10 is typically 20 to 30% too narrow, by our tests."], "values": {"r²SCAN_gap_without_the_coupling_eV": 1.65, "r²SCAN_gap_with_the_coupling_eV": 1.58, "valence_top_at": "A", "conduction_bottom_at": "A", "valence_spin_splitting_meV": 0, "valence_spin_splitting_coefficient_α_eV_Å": 0, "conduction_spin_splitting_meV": 0, "conduction_spin_splitting_coefficient_α_eV_Å": 0}, "structure": {"cell": {"a": 4.199, "c": 10.391}, "sites": [["Ca", "2d", "1/3", "2/3", 0.3366], ["Sn", "1a", 0, 0, 0], ["Se", "1b", 0, 0, 0.5], ["Se", "2d", "1/3", "2/3", 0.8265]], "relaxed_in": "r²SCAN+rVV10", "starting_structure": "a calculated one from the Open Quantum Materials Database"}, "ground_state": {"method": "r²SCAN+rVV10", "program": "dft", "energy_above_hull_meV_per_atom": 48, "magnetic_order": "none"}, "notes_on_the_results": {"notes": ["Without the coupling, neither edge is a threefold level that lies clear of the other bands, so no split-off energy is given."]}, "run_times": {"this_property": ["r²SCAN single point, 2 runs (6 atoms): 8 s (72 k-points) and 21 s (243 k-points) on 4 vCPUs (Intel Xeon).", "r²SCAN single point with band energies, 2 runs (6 atoms, 72 k-points): 8 s (bands at 4 k-points) and 25 s (bands at 58 k-points) on 4 vCPUs (Intel Xeon).", "r²SCAN+SOC single point with band energies (6 atoms, 72 k-points, with a search for the band edges over many further k-points): 8 s on 16 vCPUs (Intel Xeon).", "Together these used 6.3 vCPU-minutes."]}}